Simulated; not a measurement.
{"formula": "Sr2EuNbO6", "space_group": "P2_1/c", "property": "electric field gradients and quadrupole couplings", "method": {"name": "r²SCAN", "program": "dft", "known_error": "In our tests on 74 crystals, none a known magnet or with a U, 83 quadrupole couplings lay typically 10% from the measured ones, but small ones can be far off, and in four salts with nearly degenerate d orbitals Fe's Mössbauer splittings were mostly 1.6 to 3 times too large."}, "notes": ["The gradients are for atoms at rest. Vzz is the tensor's principal value of largest size. A coupling is the size of eQVzz/h, for the isotope's tabulated quadrupole moment Q (Stone, IAEA, INDC(NDS)-0833, 2021). A site's number counts its element's sites in the structure's order.", "Spin–orbit coupling is left out, which can move the gradients at and beside Eu. In our tests it moved some heavy elements' by next to nothing, and Bi's in Bi₂Se₃ by over half.", "The gradients are those of the magnetic state, whose order, uneven filling of the orbitals or slight distortion can give a site a gradient or an asymmetry that the structure's symmetry forbids. Where it makes a site's atoms differ, the largest is given. An NQR line leaves out the hyperfine field of that order, which would split it.", "The remaining notes are on the crystal's structure and ground state.", "r²SCAN puts Eu's filled 4f levels too high, which narrows the gap of a compound of divalent Eu or closes it, and its volume can be 5% too small. It also binds trivalent Eu too weakly, by about 0.6 eV for each Eu atom beyond its usual error, in our test against measurement.", "Beside the open 4f shell of trivalent Ce, Eu or Yb, the gap in r²SCAN usually opens at the 4f levels, and was 4 to 8 times too narrow in our tests on five oxides.", "r²SCAN can choose the wrong magnetic order, or give one to a crystal that really has none."], "caution": "Some of these results are doubtful; see the notes after them.", "structure": {"cell": {"a": 5.849, "b": 5.944, "c": 10.121, "beta": 124.96}, "sites": [["Sr", "4e", 0.2595, 0.041, 0.7491], ["Eu", "2a", 0, 0, 0], ["Nb", "2d", 0.5, 0, 0.5], ["O", "4e", 0.1793, 0.0329, 0.2686], ["O", "4e", 0.271, 0.6932, 0.0436], ["O", "4e", 0.3639, 0.2271, 0.0526]], "relaxed_in": "r²SCAN", "starting_structure": "a guess, made by putting other elements into another crystal's structure, and relaxing or resizing it with learned potentials"}, "values": {"sites": {"Sr": {"Vzz_1e21_V_per_m2": -4.99, "asymmetry": 0.08, "isotope": "87Sr", "quadrupole_coupling_size_MHz": 36.8, "highest_NQR_line_MHz": 6.13}, "Eu": {"Vzz_1e21_V_per_m2": null}, "Nb": {"Vzz_1e21_V_per_m2": 1.78, "asymmetry": 0.88, "Vzz_axis": "at 76° to its shortest bond (to O)", "isotope": "93Nb", "quadrupole_coupling_size_MHz": 13.8, "highest_NQR_line_MHz": 2.14}, "O1": {"Vzz_1e21_V_per_m2": 0.62, "asymmetry": 0.96, "isotope": "17O", "quadrupole_coupling_size_MHz": 0.384, "highest_NQR_line_MHz": 0.102}, "O2": {"Vzz_1e21_V_per_m2": 0.97, "asymmetry": 0.7, "isotope": "17O", "quadrupole_coupling_size_MHz": 0.598, "highest_NQR_line_MHz": 0.166}, "O3": {"Vzz_1e21_V_per_m2": -1.21, "asymmetry": 0.54, "isotope": "17O", "quadrupole_coupling_size_MHz": 0.75, "highest_NQR_line_MHz": 0.214}}}, "ground_state": {"method": "r²SCAN", "program": "dft", "energy_above_hull_meV_per_atom": 0, "magnetic_order": "ferromagnetic", "kind_of_order_is_decided_in_this_method": false}, "notes_on_the_results": {"notes": ["In 10²¹ V/m², Vzz comes out as +4.6 (asymmetry 0.20) at Eu. That isn't given as a value, since the f shell isn't half full, and this calculation can't be relied on for which of its orbitals are filled.", "By Löwdin's projections, Nb's d orbitals hold 3.03 electrons, and dxy + dx²−y² − (dxz + dyz)/2 − dz² is +0.01, with z along the axis of Vzz. These counts move charge from anions to cations, so they compare only between sites with like neighbours, and to about 0.03 electron. A positive imbalance makes Vzz more positive, but uneven p orbitals, which aren't counted, often outweigh it.", "Where the asymmetry is near 1, Vzz's sign and axis say little.", "The remaining notes are on the crystal's structure and ground state.", "Learned potentials relaxed some other structures of this formula and put them higher, and DFT didn't calculate them, so one may still be lower.", "Its Eu has a moment of about 6 μB, which marks it as trivalent, or nearly so. The real trivalent ion has no moment in its ground state, since its orbital moment, which is left out here, cancels its spin. r²SCAN also puts its one empty majority-spin 4f level at or just above the Fermi level, which closes any real gap or makes it far too narrow.", "The magnetic order is undecided, since the lowest states are too close to rank with confidence.", "The gap depends on the order: in r²SCAN and on the same k-points, another state, with opposed spins and no net moment, has a gap that is 0.10 eV wider."]}, "run_times": {"this_property": ["r²SCAN single point with electric field gradients (20 atoms, 140 k-points, spin-polarised): 1.9 min on 16 vCPUs (Intel Xeon).", "r²SCAN single point (20 atoms, 140 k-points, spin-polarised): 1.9 min on 16 vCPUs (Intel Xeon).", "Together these used 60 vCPU-minutes."]}}